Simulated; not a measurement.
{"formula": "LaNbRuGe2", "space_group": "I-4m2", "property": "relaxed structure and formation energy", "method": {"name": "r²SCAN", "program": "dft", "known_error": "On alloys and other crystals with few anions or none in our tests, it missed measured formation enthalpies by 0.05 eV per atom and volumes by 1.5% on average. Its competing phases and elements may have used any of our builds. Put on one zero, their energies agreed within 0.13 meV per atom in nine of ten, but about one magnetic run in fifty ended in another state."}, "notes": ["A learned potential took the relaxation's first steps, and DFT finished it. No distortion of lower symmetry was looked for, except any that an order of spins or orbitals brings, so the crystal may be unstable against one.", "The hull is built from a list of measured and predicted phases of these elements, in the same method. Most of those were relaxed by a learned potential and then loosely by DFT, which in a few left the potential's cell as it was.", "In our tests the cohesive energies of 22 transition metals missed by 0.4 eV per atom on average, and a compound carries its elements' errors in proportion.", "The states at the Fermi level are averaged over about 0.1 eV.", "Our list of phases has no other structure of this formula, so none was compared."], "values": {"formation_energy_eV_per_atom": -0.618, "energy_above_hull_meV_per_atom": 103, "cohesive_energy_eV_per_atom": 5.5, "band_gap_eV": 0.0, "states_at_fermi_level_per_eV_per_atom": 0.66, "unenhanced_sommerfeld_coefficient_mJ_per_K2_per_mol_of_atoms": 1.56, "density_g_per_cm3": 8.03, "volume_Å3_per_atom": 19.78, "magnetic_order": "none", "dimensions_of_bonding": 3, "is_polar": false, "nearest_neighbours_Å": {"Nb–Ge": 2.58, "Ru–Ge": 2.58, "La–Ge": 3.22}, "neighbours": {"La": "8 Ge at 3.22 Å, 4 Nb at 3.55 Å and 4 Ru at 3.55 Å", "Nb": "4 Ge at 2.58 Å, 4 Ru at 2.93 Å and 4 La at 3.55 Å", "Ru": "4 Ge at 2.58 Å, 4 Nb at 2.93 Å and 4 La at 3.55 Å", "Ge": "2 Nb at 2.58 Å, 2 Ru at 2.58 Å, 1 Ge at 2.67 Å and 4 La at 3.22 Å"}, "lowest_mixture_of_other_formulas": [{"formula": "LaRu2Ge2", "space_group": "I4/mmm", "share_of_atoms": 0.5, "formation_energy_eV_per_atom": -0.738, "structure_is_from": "the Materials Project"}, {"formula": "Nb5Ge3", "space_group": "I4/mcm", "share_of_atoms": 0.32, "formation_energy_eV_per_atom": -0.555, "structure_is_from": "Alexandria"}, {"formula": "La4Ge3", "space_group": "I-43d", "share_of_atoms": 0.14, "formation_energy_eV_per_atom": -0.974, "structure_is_by_analogy": true}, {"formula": "LaGe", "space_group": "Cmcm", "share_of_atoms": 0.04, "formation_energy_eV_per_atom": -0.942, "structure_is_from": "the Materials Project"}], "energy_above_that_mixture_meV_per_atom": 103}, "structure": {"cell": {"a": 4.14, "c": 11.536}, "sites": [["La", "2a", 0, 0, 0], ["Nb", "2c", 0, 0.5, 0.25], ["Ru", "2d", 0, 0.5, 0.75], ["Ge", "4e", 0, 0, 0.3842]], "relaxed_in": "r²SCAN", "before_relaxation": {"source": "a calculated one from the Alexandria database", "space_group": "I-4m2", "cell": {"a": 4.156, "c": 11.581}, "sites": [["La", "2a", 0, 0, 0], ["Nb", "2c", 0, 0.5, 0.25], ["Ru", "2d", 0, 0.5, 0.75], ["Ge", "4e", 0, 0, 0.3853]]}}, "notes_on_the_results": {"notes": ["The formation energy is relative to double hcp La, bcc Nb, hcp Ru and diamond Ge.", "No lower state came from starting with parallel or opposed spins."]}, "run_times": {"relaxation_and_ground_state": ["The learned potential PET-MAD, first guess at the structure, which DFT may not use (5 atoms): 12 s on 4 vCPUs (AMD EPYC).", "r²SCAN single point, 10 runs: from 6 s (5 atoms, 576 k-points, light settings) to 57 s (10 atoms, 200 k-points, spin-polarised, light settings) on 4 vCPUs, summing to 2.8 min.", "r²SCAN single point (10 atoms, 288 k-points, spin-polarised, light settings): 22 s on 16 vCPUs (AMD EPYC).", "r²SCAN relaxation (5 atoms, 400 k-points, 6 steps): 10 s on 4 vCPUs (AMD EPYC).", "r²SCAN single point with band energies (5 atoms, 512 k-points, bands at 187 k-points): 18 s on 4 vCPUs (AMD EPYC).", "Together these used 20 vCPU-minutes."]}}